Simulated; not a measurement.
{"formula": "SrAgRu2O8", "space_group": "C2/m", "property": "magnetic ground state among collinear orders", "method": {"name": "r²SCAN", "program": "dft", "known_error": "On oxides and halides that come out as metals without a U in our tests, it told rightly whether a magnet has a net moment or is an antiferromagnet in 25 of 44, and gave moments to 32 of 38 that have no magnetic order. Its competing phases and elements may have used any of our builds. Put on one zero, their energies agreed within 0.13 meV per atom in nine of ten, but about one magnetic run in fifty ended in another state."}, "notes": ["The moments are spins alone, and a site's is that within a sphere whose radius is about 0.4 of its atom's shortest bond. That holds only a third to three quarters of a 4d or 5d ion's spin.", "A label such as O1 counts that element's sites, in the structure's order.", "The polarisation is averaged over about 0.1 eV.", "Without a U, r²SCAN can turn an insulating oxide or halide with moments into a metal.", "r²SCAN can give a metal moments that are too large, or that the real one lacks, and can choose the wrong order."], "caution": "Some of these results are doubtful; see the notes after them.", "values": {"magnetic_order": "ferromagnetic", "kind_of_order_is_decided_in_this_method": true, "net_moment_μB_per_formula_unit": 3.0, "magnetisation_T": 0.18, "site_moments_μB": {"Ag": -0.03, "Ru": 0.6, "O1": 0.16, "O2": 0.16, "O3": 0.1}, "spin_polarisation_at_fermi_level_percent": 100, "whole_band_gap_of_the_insulating_spin_eV": 1.53, "list_of_orders": [{"order": "parallel spins", "energy_meV_per_magnetic_atom": 0}, {"order": "spins opposed in none of the Ru–Ru pairs at 4.22 Å, all at 4.39 Å and none at 5.12 Å", "energy_meV_per_magnetic_atom": 3.7}, {"order": "spins opposed in all of the Ru–Ru pairs at 4.22 Å, all at 4.39 Å and half at 5.12 Å", "energy_meV_per_magnetic_atom": 8.1}, {"order": "spins opposed in all of the Ru–Ru pairs at 4.22 Å, none at 4.39 Å and half at 5.12 Å", "energy_meV_per_magnetic_atom": 8.9}]}, "structure": {"cell": {"a": 8.537, "b": 6.08, "c": 7.619, "beta": 93.55}, "sites": [["Ag", "2a", 0, 0, 0], ["Sr", "2c", 0, 0, 0.5], ["Ru", "4i", 0.3823, 0, 0.2357], ["O", "4i", 0.2587, 0, 0.0457], ["O", "4i", 0.2841, 0, 0.4315], ["O", "8j", 0.0068, 0.2552, 0.7625]], "relaxed_in": "r²SCAN", "starting_structure": "a calculated one from the Alexandria database"}, "ground_state": {"method": "r²SCAN", "program": "dft", "energy_above_hull_meV_per_atom": 103}, "notes_on_the_results": {"notes": ["By their coarse meshes of k-points, the list's energies can be several meV off.", "In a separate calculation of its elastic constants at 0 K, a strain lowered the structure's energy, so it came out mechanically unstable. These values are for it undistorted.", "This is the lowest state found from 15 collinear starts. The list's distances and energies, per Ru, are from rougher runs with fewer k-points, on the structure relaxed from parallel spins. With the full k-points, and relaxed only where that promised a gain, the best other state lies 4.1 meV per Ru higher. The list leaves out further states, from +9.6 up.", "It is a half-metal, with its gap in the minority spin.", "The ground state leaves out spin–orbit coupling, which is strong on Ru, and can change or remove the moments, and with them the order and any gap."]}}